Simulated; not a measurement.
{"formula": "Na3VB6O13", "space_group": "P2_12_12_1", "property": "relaxed structure and ground state", "method": {"name": "vdW-DF-cx", "program": "VASP 6.6.1", "in_general": "The crystal is relaxed with density functional theory in VASP, a plane-wave PAW code, using vdW-DF-cx, a nonlocal van der Waals functional, with spin. DFT starts from a learned potential's guess (PET-MAD or PET-OMat) where that lies near the starting structure, and from the starting structure too where the guess goes far. A few collinear magnetic orders are tried wherever a moment survives, and the relaxation keeps the starting symmetry unless such an order lowers it. All this is at 0 K, for perfectly ordered crystals, without zero-point energy, spin–orbit coupling or a Hubbard U. VASP gives the energies, forces and stresses, and our own optimiser moves the atoms and the cell, with the stress corrected for the finite cutoff."}, "values": {"volume_Å3_per_atom": 10.7, "density_g_per_cm3": 2.65, "formation_energy_eV_per_atom": -2.442, "band_gap_eV": 3.41, "least_direct_gap_eV": 3.41, "magnetic_order": "none"}, "structure": {"cell": {"a": 7.697, "b": 10.222, "c": 12.507}, "sites": [["Na", "4a", 0.1299, 0.0027, 0.0165], ["Na", "4a", 0.2379, 0.2889, 0.2635], ["Na", "4a", 0.2455, 0.7214, 0.2628], ["V", "4a", 0.0505, 0.9938, 0.7474], ["B", "4a", 0.0332, 0.6299, 0.0777], ["B", "4a", 0.0334, 0.3705, 0.0768], ["B", "4a", 0.0945, 0.0009, 0.2744], ["B", "4a", 0.1972, 0.2732, 0.5057], ["B", "4a", 0.1985, 0.7266, 0.5053], ["B", "4a", 0.2268, 0.501, 0.9429], ["O", "4a", 0.0289, 0.8544, 0.8134], ["O", "4a", 0.0305, 0.1175, 0.3113], ["O", "4a", 0.0409, 0.1125, 0.8373], ["O", "4a", 0.0352, 0.8837, 0.3134], ["O", "4a", 0.1068, 0.8411, 0.4972], ["O", "4a", 0.1138, 0.5002, 0.0424], ["O", "4a", 0.1123, 0.1566, 0.4931], ["O", "4a", 0.1218, 0.5112, 0.8445], ["O", "4a", 0.1577, 0.3842, 0.4465], ["O", "4a", 0.1662, 0.7294, 0.0766], ["O", "4a", 0.1689, 0.2723, 0.079], ["O", "4a", 0.1698, 0.6199, 0.4391], ["O", "4a", 0.2254, 0.001, 0.1979]], "relaxed_in": "vdW-DF-cx", "starting_structure": "a measured one from the Crystallography Open Database", "before_relaxation": {"space_group": "P2_12_12_1", "cell": {"a": 7.736, "b": 10.188, "c": 12.57}, "sites": [["Na", "4a", 0.1306, 0.0018, 0.0246], ["Na", "4a", 0.2315, 0.2884, 0.2622], ["Na", "4a", 0.236, 0.721, 0.2615], ["V", "4a", 0.0479, 0.9927, 0.7483], ["B", "4a", 0.0315, 0.6298, 0.0751], ["B", "4a", 0.0324, 0.3701, 0.0746], ["B", "4a", 0.096, 0.0005, 0.2776], ["B", "4a", 0.1987, 0.2742, 0.5053], ["B", "4a", 0.1994, 0.726, 0.5051], ["B", "4a", 0.225, 0.5015, 0.9411], ["O", "4a", 0.0269, 0.8519, 0.8116], ["O", "4a", 0.0315, 0.117, 0.3147], ["O", "4a", 0.0365, 0.1083, 0.8386], ["O", "4a", 0.0358, 0.884, 0.3163], ["O", "4a", 0.108, 0.8393, 0.4981], ["O", "4a", 0.11, 0.4998, 0.0392], ["O", "4a", 0.1118, 0.1585, 0.4954], ["O", "4a", 0.124, 0.5103, 0.8428], ["O", "4a", 0.1614, 0.3841, 0.4459], ["O", "4a", 0.1652, 0.7283, 0.0754], ["O", "4a", 0.1669, 0.2728, 0.077], ["O", "4a", 0.1709, 0.6195, 0.4392], ["O", "4a", 0.2247, 0.0007, 0.2017]]}}, "measured": ["The calculation began from the structure of COD 4502270 (Fan et al., Crystal Growth & Design, 2009, doi:10.1021/cg900877h)."], "notes_on_the_results": {"notes": ["Relaxed Na₃VB₆O₁₃: space group P2_12_12_1, 92 atoms in the primitive cell, 10.70 Å³ per atom, 2.65 g/cm³", "Neighbours: Na1 has 9 O at 2.38 to 3.06 Å. Na2 has 7 O at 2.37 to 2.84 Å [1 more O at 3.06 Å]. Na3 has 8 O at 2.40 to 2.98 Å [1 more O at 3.35 Å]. V has 4 O (2 at 1.66, 1 at 1.76 and 1 at 1.83 Å) [VO₄ tetrahedron, uneven bonds, angles 105 to 119°]. B1, B2 and B6 have 4 O at 1.44 to 1.53 Å. B3, B4 and B5 have 3 O at 1.37 to 1.39 Å. O1 has 1 V at 1.66 Å and 3 Na (1 at 2.40, 1 at 2.50 and 1 at 3.06 Å). O2, O4, O9 and O12 have 2 B at 1.37 to 1.48 Å (121 to 124° apart) and 2 Na at 2.40 to 2.66 Å. O3 has 1 V at 1.66 Å and 3 Na (1 at 2.54, 1 at 2.60 and 1 at 2.84 Å). O5 and O7 have 2 B at 1.37 to 1.45 Å (127° apart) and 1 Na at 2.58 to 2.59 Å. O6 has 3 B (1 at 1.52 and 2 at 1.53 Å). O8 has 1 B at 1.48 Å, 1 V at 1.76 Å (B–O–V 161°) and 2 Na at 2.52 and 2.78 Å. O10 and O11 have 2 B at 1.38 to 1.45 Å (121 to 122° apart) and 2 Na (1 at 2.37 to 2.41 and 1 at 2.88 to 2.91 Å). O13 has 1 B at 1.39 Å, 1 V at 1.83 Å (B–O–V 117°) and 3 Na (1 at 2.38, 1 at 2.98 and 1 at 3.06 Å). The shortest Na–B distance is 2.94 Å, Na–V 3.22 Å and Na–Na 3.80 Å.", "DFT ends in this structure both from the starting structure and from a learned potential's guess.", "Formation energy: −2.442 eV per atom, from bcc Na (space group Im-3m), bcc V (space group Im-3m), α-rhombohedral B (space group R-3m) and O₂ molecules.", "Magnetism: no moments survive from a start with parallel spins.", "Band gap (vdW-DF-cx): 3.41 eV, direct, at Γ."]}, "run_times": {"this_calculation": ["The learned potential PET-OMat, first guess at the structure, which DFT may not use (92 atoms): 46 s on 4 vCPUs (AMD EPYC).", "VASP, vdW-DF-cx single point, 3 runs (92 atoms): from 14 min (8 k-points, spin-polarised, light settings) to 20 min (24 k-points) on 32 vCPUs, summing to 49 min.", "The learned potential PET-OMat, finite-difference Hessian to precondition DFT's relaxation, 2 runs (92 atoms): 42 to 45 s each on 4 vCPUs (AMD EPYC).", "VASP, vdW-DF-cx relaxation, 2 runs (92 atoms): 26 min (4 k-points, 5 steps) and 70 min (8 k-points, 9 steps) on 32 vCPUs.", "VASP, vdW-DF-cx single point with band energies (92 atoms, 12 k-points, bands at 49 k-points): 63 min on 32 vCPUs (Intel Xeon).", "Together these used 111 vCPU-hours."]}}